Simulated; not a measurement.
{"formula": "Cs3Ta2S11", "space_group": "P2_1/c", "property": "relaxed structure and formation energy", "method": {"name": "r²SCAN+rVV10", "program": "dft"}, "notes": ["A learned potential took the relaxation's first steps, and DFT finished it. No distortion of lower symmetry was looked for, except any that an order of spins or orbitals brings, so the crystal may be unstable against one.", "The values with spin–orbit coupling rest on a further run, with no atom moved. All the others leave it out.", "The hull is built from a list of measured and predicted phases of these elements, in the same method. Most of those were relaxed by a learned potential and then loosely by DFT, which in a few left the potential's cell as it was.", "In our tests the cohesive energies of 22 transition metals missed by 0.4 eV per atom on average, and a compound carries its elements' errors in proportion.", "A label such as Cs1 counts that element's sites, in the structure's order.", "The formation energy is relative to bcc Cs, bcc Ta and orthorhombic S₈.", "Our list of phases has no other structure of this formula, so none was compared.", "The gap in r²SCAN+rVV10 is typically 20 to 30% too narrow, by our tests."], "structure": {"cell": {"a": 12.031, "b": 8.124, "c": 19.533, "beta": 103.65}, "sites": [["Cs", "4e", 0.0075, 0.1788, 0.3374], ["Cs", "4e", 0.229, 0.1846, 0.1212], ["Cs", "4e", 0.4598, 0.1505, 0.3562], ["Ta", "4e", 0.1952, 0.7264, 0.9953], ["Ta", "4e", 0.2892, 0.6369, 0.3437], ["S", "4e", 0.0019, 0.124, 0.5138], ["S", "4e", 0.0816, 0.5203, 0.4566], ["S", "4e", 0.1077, 0.7279, 0.8446], ["S", "4e", 0.2069, 0.613, 0.784], ["S", "4e", 0.2288, 0.0734, 0.7714], ["S", "4e", 0.2532, 0.0518, 0.4712], ["S", "4e", 0.2532, 0.7452, 0.6114], ["S", "4e", 0.2537, 0.5023, 0.4543], ["S", "4e", 0.3686, 0.6351, 0.9619], ["S", "4e", 0.4734, 0.7077, 0.3191], ["S", "4e", 0.4834, 0.5658, 0.4094]], "relaxed_in": "r²SCAN+rVV10", "before_relaxation": {"source": "a measured one from the Crystallography Open Database", "space_group": "P2_1/c", "cell": {"a": 12.125, "b": 8.132, "c": 19.519, "beta": 103.23}, "sites": [["Cs", "4e", 0.0062, 0.1819, 0.3372], ["Cs", "4e", 0.229, 0.1859, 0.1202], ["Cs", "4e", 0.4624, 0.1581, 0.3574], ["Ta", "4e", 0.1946, 0.723, 0.9939], ["Ta", "4e", 0.2918, 0.6436, 0.3432], ["S", "4e", 0.0019, 0.1234, 0.5143], ["S", "4e", 0.0853, 0.5225, 0.4558], ["S", "4e", 0.1103, 0.7247, 0.8439], ["S", "4e", 0.2094, 0.6069, 0.7839], ["S", "4e", 0.234, 0.0648, 0.7707], ["S", "4e", 0.2488, 0.0563, 0.4693], ["S", "4e", 0.2516, 0.7486, 0.6091], ["S", "4e", 0.256, 0.5074, 0.4534], ["S", "4e", 0.3659, 0.6271, 0.9605], ["S", "4e", 0.4744, 0.718, 0.319], ["S", "4e", 0.4838, 0.5734, 0.4087]]}}, "values": {"formation_energy_eV_per_atom": -1.049, "energy_above_hull_meV_per_atom": 0, "cohesive_energy_eV_per_atom": 4.35, "band_gap_eV": 1.89, "gap_is_direct": false, "least_direct_gap_eV": 1.93, "density_g_per_cm3": 3.99, "volume_Å3_per_atom": 28.99, "magnetic_order": "none", "formation_energy_with_spin_orbit_eV_per_atom": -1.046, "band_gap_with_spin_orbit_eV": 1.88, "least_direct_gap_with_spin_orbit_eV": 1.92, "dimensions_of_bonding": 3, "is_polar": false, "nearest_neighbours_Å": {"S–S": 2.08, "Ta–S": 2.22, "Cs–S": 3.4}, "neighbours": {"Cs1": "11 S at 3.49 to 3.83 Å [1 more S at 4.21 Å]", "Cs2": "10 S at 3.40 to 4.05 Å [1 more S at 4.32 Å]", "Cs3": "9 S at 3.45 to 3.81 Å [3 more S at 4.50 to 4.59 Å]", "Ta1 and Ta2": "7 S (6 at 2.22 to 2.55 and 1 at 2.88 to 2.94 Å) [distorted TaS₇ pentagonal bipyramid]", "S1, S2, S6 and S10": "1 S at 2.08 to 2.10 Å, 1 Ta at 2.44 to 2.49 Å (S–S–Ta 65 to 110°) and 3 Cs at 3.40 to 3.92 Å", "S3 and S9": "1 S at 2.09 to 2.10 Å, 2 Ta (1 at 2.44 to 2.45 and 1 at 2.88 to 2.94 Å) and 2 Cs at 3.45 to 3.67 Å", "S4": "1 S at 2.09 Å, 1 Ta at 2.43 Å (S–S–Ta 65°) and 4 Cs at 3.50 to 4.05 Å", "S5": "1 Ta at 2.23 Å and 4 Cs at 3.53 to 3.80 Å", "S7": "1 Ta at 2.22 Å and 3 Cs (1 at 3.47, 1 at 3.51 and 1 at 3.56 Å)", "S8": "1 S at 2.09 Å, 2 Ta at 2.50 and 2.55 Å and 1 Cs at 3.67 Å", "S11": "1 S at 2.09 Å, 1 Ta at 2.45 Å (S–S–Ta 65°) and 2 Cs at 3.52 and 3.77 Å"}, "shortest_distances_of_other_pairs_Å": {"Ta–Ta": 3.59}, "lowest_mixture_of_other_formulas": [{"formula": "Cs6Ta4S25", "space_group": "C2/c", "share_of_atoms": 0.82, "formation_energy_eV_per_atom": -0.96, "structure_is_by_analogy": true}, {"formula": "CsTaS3", "space_group": "Pnma", "share_of_atoms": 0.117, "formation_energy_eV_per_atom": -1.374, "structure_is_from": "Alexandria"}, {"formula": "Cs3TaS4", "space_group": "Pnma", "share_of_atoms": 0.062, "formation_energy_eV_per_atom": -1.55, "structure_is_from": "the Materials Project"}], "energy_above_that_mixture_meV_per_atom": -3}, "measured": ["Measured at an unlisted temperature: a = 12.125 Å, b = 8.132 Å, c = 19.519 Å and β = 103.23° (Stoll et al., Acta Crystallographica C, 2000; COD 2011373). The relaxed volume is 1.0% smaller. In the measured cell, the relaxed fractional coordinates put every atom within 0.10 Å of its measured place.", "Measured: volume 29.27 Å³/atom (293 K, diffraction)."], "notes_on_the_results": {"notes": ["Its formula gives only the ratio of its atoms. Judged by their distances, some form S2 groups.", "Through its 7 S, each Ta shares a face with 1 Ta. That count leaves out Cs.", "The relaxed crystal is itself among the listed phases, one from the Materials Project, and the Materials Project or the COD lists a sample in its space group.", "No moments survive from a start with parallel spins.", "The band gap is indirect, from Γ to the zone-boundary point k = (0, 0.5, 0.5). The least direct gap lies at the zone-boundary point k = (0.5, 0, 0). Here k is in the reciprocal axes of the conventional cell."], "on_the_method": {"known_error": "On compounds with a large volume per atom in our tests, it missed measured formation enthalpies by 0.06 eV per atom and volumes by 1.7% on average. Its competing phases and elements may have used any of our builds. Put on one zero, their energies agreed within 0.13 meV per atom in nine of ten, but about one magnetic run in fifty ended in another state."}}, "run_times": {"relaxation_and_ground_state": ["The learned potential PET-MAD, first guess at the structure, which DFT may not use (64 atoms): 16 s on 4 vCPUs (AMD EPYC).", "r²SCAN+rVV10 single point, 3 runs (64 atoms): from 15 s (24 k-points) to 50 s (9 k-points, spin-polarised) on 16 vCPUs, summing to 82 s.", "r²SCAN+rVV10 relaxation (64 atoms, 9 k-points, 7 steps): 21 s on 16 vCPUs (AMD EPYC).", "r²SCAN+rVV10 single point with band energies, 2 runs (64 atoms, 9 k-points): 73 s (bands at 32 k-points) and 1.8 min (bands at 39 k-points) on 16 vCPUs (Intel Xeon).", "r²SCAN+rVV10+SOC single point with band energies (64 atoms, 4 k-points, bands at 13 k-points): 2.1 min on 16 vCPUs (Intel Xeon).", "Together these used 1.8 vCPU-hours."]}}